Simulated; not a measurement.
{"formula": "Li3Sr2IrO6", "space_group": "P-1", "property": "refractive index and optical absorption", "method": {"name": "r²SCAN by independent particles, moved to HSE06's gap, without excitons, local fields, phonons or spin–orbit coupling", "program": "dft", "known_error": "We have no test on magnets, and in our tests on 54 other crystals with direct gaps over 1.2 eV, it missed the refractive index measured below the gap by 3% on average."}, "notes": ["Spin–orbit coupling, which is left out, may change the gap and this spectrum.", "The onsets share the error of HSE06's gap. In our one test on a magnet of a 4d or 5d metal HSE06's gap was about 2 eV wider than the measured one, and in 44 magnetic insulators of 3d metals it missed by 0.7 eV on average.", "The remaining notes are on the crystal's structure and ground state.", "With spin–orbit coupling a gap in r²SCAN is usually too narrow, so it needn't be nearer the real one than the gap without.", "The magnetic orders were compared without spin–orbit coupling, which is strong on Ir, and can change which is lowest.", "r²SCAN can choose the wrong magnetic order, or give one to a crystal that really has none."], "caution": "Some of these results are doubtful; see the notes after them.", "values": {"refractive_index_at_long_wavelengths": 2.08, "electronic_permittivity": 4.35, "refractive_index_at_589_nm": 1.45, "refractive_index_at_589_nm_by_polarisation": {"at 14° from a": 0.61, "at 51° from c": 1.44, "at 30° from b": 2.29}, "birefringence_at_long_wavelengths": 0.121, "birefringence_at_589_nm": 1.687, "abbe_number": null, "onset_of_direct_absorption_at_1_per_μm_eV": 1.92, "onset_above_band_gap_eV": 0.03, "onset_of_direct_absorption_at_10_per_μm_eV": 1.94, "direct_absorption_at_589_nm_per_μm": 9.3, "efficiency_of_an_ideal_solar_cell_0.5_μm_thick_by_direct_absorption_percent": 17.1}, "structure": {"cell": {"a": 5.202, "b": 5.629, "c": 6.076, "alpha": 62.53, "beta": 79.98, "gamma": 71.63}, "sites": [["Li", "1a", 0, 0, 0], ["Li", "2i", 0.0041, 0.6075, 0.7888], ["Sr", "2i", 0.4709, 0.8447, 0.3409], ["Ir", "1e", 0.5, 0.5, 0], ["O", "2i", 0.2436, 0.8421, 0.748], ["O", "2i", 0.2659, 0.5444, 0.2713], ["O", "2i", 0.2672, 0.278, 0.9853]], "relaxed_in": "r²SCAN", "starting_structure": "a guess, made by putting other elements into a structure that a learned potential had relaxed, and scaling its cell"}, "ground_state": {"method": "r²SCAN", "program": "dft", "energy_above_hull_meV_per_atom": 106, "magnetic_order": "antiferromagnetic", "kind_of_order_is_decided_in_this_method": false}, "notes_on_the_results": {"notes": ["Every transition is moved up by 1.29 eV, which makes the least direct gap 1.92 eV, as in HSE06. The band gap in HSE06 is 1.88 eV, and without phonons nothing is absorbed between the two.", "The transition across r²SCAN's least direct gap is weak: its Kane energy 2|p|²/m is 0.02 eV, as a mean over polarisations. No transition at that point up to 3.0 eV higher has a mean Kane energy of 1 eV. But absorption is strong just above that gap, so the transition across the least direct gap doesn't describe the edge.", "Some polarisation reaches 1 per μm at 1.92 eV, and each has done so by 2.28 eV. But they don't all reach it at once until 2.65 eV.", "Up to 9 eV, the mean ε₂, smoothed by 0.1 eV, has 5 peaks, of which the lowest in energy and the most prominent are 2.7 at 2.0 eV, 4.2 at 3.9 eV, 4.6 at 7.2 eV and 3.7 at 8.5 eV.", "Light of 589 nm lies above the direct gap, so the index there is the real part of a complex one, which we haven't tested and which can change fast with the wavelength. The mean index doesn't rise from 656 nm to 486, where it is 2.72 and 2.10, so it has no Abbe number.", "The mean indices, the absorption, its onsets and the efficiency are from n and k averaged over the three principal polarisations, whose permittivities are the eigenvalues of the complex tensor. The electronic permittivity is the mean of those eigenvalues in the static limit, and so needn't be the mean index squared. At 589 nm the three polarisations have indices of 0.63, 1.41 and 2.29, and coefficients 4πk/λ of 19, 9.2 and 0.06 per μm. The principal polarisations aren't all linear here, so their indices differ from those of linear ones, which give the birefringence. The onsets that are given for single polarisations are for linear ones, which needn't be these. Where the polarisations differ much, a real film or powder can be far from their mean, depending on its grains' size and orientation. Strong transitions at lower photon energies push at least one polarisation's ε₁ near or below zero there. Local fields and those transitions' lifetimes would move and weaken that resonance, so the values at this wavelength are only rough.", "Sunlight (AM1.5G) offers 17.5 mA/cm² above the band gap of 1.88 eV, of which a film 500 nm thick on a mirror, with no reflection at its front, absorbs 11.8. With only the radiative loss of a perfect absorber with that gap, a film's efficiency would be 17.1%. That is as uncertain as the absorption near the edge.", "The shift exceeds the gap that it corrects, so the strength of the absorption near the edge is uncertain. Where that absorption is strong, the index is uncertain too, even at long wavelengths. In a magnet one shift for all transitions is crude, and those within an ion's own shell, which colour many such crystals, are missing. If p, d or f levels of Ir form a band edge, spin–orbit coupling mixes them, which can brighten a weak or forbidden transition, though not one that parity forbids, and can shrink the spread between polarisations.", "HSE06 can hold up moments and open a false gap in a compound of a 4d or 5d metal that is really a metal, as many ruthenates and molybdates are.", "The remaining notes are on the crystal's structure and ground state.", "The crystal's relaxation began in space group C2/m with 12 atoms in the primitive cell, and didn't keep that symmetry.", "The magnetic order is undecided, since the lowest states are too close to rank with confidence.", "The gap depends on the order: in r²SCAN and on the same k-points, another state, with a net moment of 2.0 μB per formula unit, has a gap that is 0.07 eV narrower.", "Without a U, the gap in r²SCAN of a compound with moments on an open d shell can be several times too narrow.", "By the formula's charges, its Ir has four 5d electrons, and in an octahedron spin–orbit coupling usually leaves such an ion with no moment (J = 0). So the real crystal may well have no moments on Ir, and no order of them. In our tests K₂OsBr₆ and Ba₂YIrO₆ kept their moments even with the coupling, though both are really non-magnetic (Warzanowski et al., doi:10.1103/PhysRevB.108.125120, 2023; and Hammerath et al., arXiv:1707.06027, 2017)."]}, "run_times": {"this_property": ["HSE06 single point with band energies (24 atoms, 24 k-points, bands at 7 k-points, spin-polarised): 58 s on 16 vCPUs (Intel Xeon).", "r²SCAN single point with independent-particle optics (24 atoms, 320 k-points, 179 bands, k·p interpolation between the k-points, spin-polarised): 5.5 min on 16 vCPUs (Intel Xeon).", "r²SCAN single point with independent-particle optics (24 atoms, 320 k-points, 1 k-point for the optics, 61 empty bands, spin-polarised): 3.4 min on 16 vCPUs (Intel Xeon).", "Together these used 2.6 vCPU-hours."]}}